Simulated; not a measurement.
{"formula": "ZrZn0.5V1.5", "space_group": "Fd-3m", "property": "random alloy", "of": {"alloy": "Zr(Zn1-xVx)2", "x": 0.75}, "method": {"name": "r²SCAN on a special quasirandom cell of 48 atoms, at 0 K and without the entropy of mixing", "program": "The DFT code, and icet 4.0 for the arrangement", "known_error": "We have no test on such alloys, and in our tests on eight alloys of two metals, the mixing energy missed the measured or fitted one by 17 meV per atom on average, and by 48 in Cu–Au."}, "notes": ["In our tests on metals, r²SCAN made strong magnets' moments 14% too large on average, and gave moments to many that have no magnetic order, which can also shift a mixing energy.", "The distances are means over each shared site's 6 nearest atoms.", "The formation energy is relative to ω-Zr (lower in r²SCAN than its usual form), bcc V and hcp Zn."], "caution": "Some of these results are doubtful; see the notes after them.", "values": {"mixing_energy_meV_per_atom": -4.2, "interaction_parameter_eV_per_shared_site": -0.033, "formation_energy_eV_per_atom": -0.06, "net_spin_moment_μB_per_atom": 0.06, "mean_sizes_of_spin_moments_in_atomic_spheres_μB": {"Zr": 0.15, "V": 1.06}, "density_g_per_cm3": 6.52, "volume_Å3_per_atom": 17.0, "volume_above_vegards_law_percent": -0.7, "mean_nearest_neighbour_distances_Å": {"Zn–Zn": 2.62, "Zn–V": 2.67, "V–V": 2.59}}, "structure": {"origin_choice": 2, "cell": {"a": 7.417}, "sites": [["Zr", "8a", 0.125, 0.125, 0.125], [{"Zn": 0.25, "V": 0.75}, "16d", 0.5, 0.5, 0.5]], "relaxed_in": "r²SCAN", "starting_structure": "one between the relaxed ZrZn2 and ZrV2, both begun in the structure of ZrZn2, which is a measured one from the Crystallography Open Database"}, "ground_state": {"method": "r²SCAN", "program": "dft", "energy_above_hull_meV_per_atom": 48}, "notes_on_the_results": {"notes": ["Those differ slightly, which adds to the error of any difference between the runs, and can by itself fail a check.", "Among measured and predicted phases the hull is of V, ZrZn (Pm-3m) and Zr, and lies 52 meV per atom below the end members in this structure, from which the mixing energy is taken.", "The mixing energy takes the end members on the cell's own k-points, and would be −4.0 meV per atom with them on their usual meshes. In our tests on small cells of metals, the k-points left errors of up to 4 meV per atom in the mixing energy.", "The cell's spins were started in the ferromagnetic order that was found for ZrZn2. Another cell, which was started in ZrV2's order, gave a mixing energy of −3.6 meV per atom, at x = 0.75. No other start was tried, so a lower state may exist, and a real alloy's spins may be disordered. The mixing energy is taken from each end member's own lowest state, which for ZrV2 is antiferromagnetic.", "ZrZn2 has no spin on some or all of the sites of V, whose spins were started in both directions, which needn't be their own order.", "Of its spins, 5 of the 6 on Zr and 11 of the 24 on V ended against the net moment, and 1 of the 6 on Zr and 8 of the 24 on V had turned over.", "The structure is the supercell's average, in ZrZn2's symmetry, and the atoms lie up to 0.18 Å from its sites. A learned potential took the relaxation's first steps, and DFT finished it."]}, "run_times": {"this_property": ["r²SCAN single point, 7 runs: from 4 s (6 atoms, 432 k-points, spin-polarised, light settings) to 11 s (12 atoms, 256 k-points, spin-polarised, light settings) on 4 vCPUs (AMD EPYC), summing to 48 s.", "r²SCAN single point, 3 runs (spin-polarised): from 7 s (12 atoms, 216 k-points, light settings) to 14 s (24 atoms, 108 k-points, light settings) on 16 vCPUs, summing to 30 s.", "r²SCAN relaxation (6 atoms, 7×7×7 k-mesh, spin-polarised, 4 steps): 7 s on 4 vCPUs (AMD EPYC).", "r²SCAN relaxation (12 atoms, 196 k-points, spin-polarised, 5 steps): 9 s on 16 vCPUs (Intel Xeon).", "r²SCAN single point, 5 runs (spin-polarised): from 13 s (6 atoms, 4×4×4 k-mesh) to 2.5 min (12 atoms, 216 k-points, light settings) on 4 vCPUs, summing to 3.5 min.", "r²SCAN single point with band energies (6 atoms, 1,024 k-points, bands at 96 k-points, spin-polarised): 11 s on 4 vCPUs (AMD EPYC).", "The learned potential PET-OMat, first guess at the structure, which DFT may not use (6 atoms): 11 s on 4 vCPUs (AMD EPYC).", "r²SCAN single point, 30 runs: from 3 s (6 atoms, 432 k-points, light settings) to 84 s (12 atoms, 216 k-points, spin-polarised, light settings) on 4 vCPUs, summing to 12 min.", "r²SCAN single point, 8 runs (spin-polarised): from 14 s (12 atoms, 490 k-points) to 16 min (48 atoms, 5×5×5 k-mesh) on 16 vCPUs, summing to 29 min.", "r²SCAN relaxation, 5 runs (6 atoms): from 12 s (7×7×7 k-mesh, 5 steps) to 20 s (5×5×5 k-mesh, spin-polarised, 7 steps) on 4 vCPUs (Intel Xeon), summing to 71 s.", "r²SCAN relaxation, 10 runs (spin-polarised): from 7 s (6 atoms, 7×7×7 k-mesh, 6 steps) to 42 min (48 atoms, 48 k-points, 6 steps) on 16 vCPUs, summing to 75 min.", "r²SCAN single point with band energies (12 atoms, 490 k-points, bands at 123 k-points, spin-polarised): 77 s on 16 vCPUs (Intel Xeon).", "The learned potential PET-OMat, relaxations of the shaken end members, with the choice of their supercell, 2 runs (48 atoms): 16 to 17 s each on 4 vCPUs (Intel Xeon).", "icet and the learned potential PET-OMat, search for a special quasirandom structure, and its relaxation to start DFT from, 2 runs (48 atoms): 26 s each on 4 vCPUs (Intel Xeon).", "r²SCAN relaxation, unconverged, 2 runs (48 atoms, spin-polarised): 41 min (48 k-points, 7 steps) and 74 min (60 k-points, 6 steps) on 16 vCPUs (Intel Xeon).", "Together these used 60 vCPU-hours.", "Its runs, timed or not, include those on its pure end members."]}}